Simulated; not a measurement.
{"formula": "YNiSb", "space_group": "F-43m", "property": "relaxed structure and formation energy", "method": {"name": "r²SCAN", "program": "dft", "known_error": "On compounds other than oxides and halides in our tests, it missed measured formation enthalpies by 0.06 eV per atom and volumes by 1.6% on average."}, "notes": ["A learned potential took the relaxation's first steps, and DFT finished it. No distortion of lower symmetry was looked for, except any that an order of spins or orbitals brings, so the crystal may be unstable against one.", "The values with spin–orbit coupling rest on a further run, with no atom moved. All the others leave it out.", "The hull is built from a list of measured and predicted phases of these elements, in the same method. Most of those were relaxed by a learned potential and then loosely by DFT, which in a few left the potential's cell as it was.", "In our tests the cohesive energies of 22 transition metals missed by 0.4 eV per atom on average, and a compound carries its elements' errors in proportion."], "caution": "Some of these results are doubtful; see the notes after them.", "values": {"formation_energy_eV_per_atom": -0.99, "energy_above_hull_meV_per_atom": 0, "cohesive_energy_eV_per_atom": 4.76, "band_gap_eV": 0.4, "gap_is_direct": false, "least_direct_gap_eV": 1.3, "density_g_per_cm3": 7.05, "volume_Å3_per_atom": 21.14, "magnetic_order": "none", "formation_energy_with_spin_orbit_eV_per_atom": -0.988, "band_gap_with_spin_orbit_eV": 0.36, "least_direct_gap_with_spin_orbit_eV": 1.16, "dimensions_of_bonding": 3, "is_polar": false, "nearest_neighbours_Å": {"Ni–Sb": 2.74, "Y–Ni": 2.74}, "neighbours": {"Y": "4 Ni at 2.74 Å and 6 Sb at 3.17 Å", "Ni": "4 Sb at 2.74 Å and 4 Y at 2.74 Å", "Sb": "4 Ni at 2.74 Å and 6 Y at 3.17 Å"}, "lowest_mixture_of_other_formulas": [{"formula": "YSb", "space_group": "Fm-3m", "share_of_atoms": 0.667, "formation_energy_eV_per_atom": -1.399, "structure_is_from": "the Materials Project"}, {"formula": "Ni", "share_of_atoms": 0.333}], "energy_above_that_mixture_meV_per_atom": -57}, "measured": ["Measured at an unlisted temperature: a = 6.312 Å (Proc. Rare Earth Res. Conf., 11th 2, 642, 1974; COD 1523479). The relaxed volume is 0.9% larger.", "Measured: volume 20.96 Å³/atom (diffraction)."], "structure": {"cell": {"a": 6.33}, "sites": [["Y", "4a", 0, 0, 0], ["Ni", "4c", 0.25, 0.25, 0.25], ["Sb", "4b", 0.5, 0.5, 0.5]], "relaxed_in": "r²SCAN", "before_relaxation": {"source": "a measured one from the Crystallography Open Database", "space_group": "F-43m", "cell": {"a": 6.312}, "sites": [["Y", "4a", 0, 0, 0], ["Ni", "4c", 0.25, 0.25, 0.25], ["Sb", "4b", 0.5, 0.5, 0.5]]}}, "notes_on_the_results": {"notes": ["With a gap as narrow as this crystal's, r²SCAN can put the wrong valley lowest, as it does in Ge.", "The formation energy is relative to hcp Y (ferromagnetic in r²SCAN, unlike the real metal; the moments lower it by about 40 meV per atom), ferromagnetic fcc Ni and rhombohedral Sb.", "Learned potentials relaxed some other structures of this formula and put them higher, and DFT didn't calculate them. The nearest is in space group P6_3/mmc, and is estimated to lie about 75 meV per atom higher.", "The relaxed crystal is itself among the listed phases, one from the Materials Project, and the Materials Project or the COD lists a sample in its space group.", "No moments survive from a start with parallel spins.", "The band gap is indirect, from Γ to X. The least direct gap lies at a point near k = (0.13, 0.04, 0.01). Here k is in the reciprocal axes of the conventional cell.", "Without spin–orbit coupling, a narrow gap in r²SCAN of a compound of Sb, Te, Hg or Tl can be too wide as well as too narrow."]}, "run_times": {"relaxation_and_ground_state": ["r²SCAN single point, 4 runs (3 atoms): from 2 s (6×6×6 k-mesh) to 5 s (5×5×5 k-mesh, spin-polarised) on 4 vCPUs (Intel Xeon), summing to 13 s.", "r²SCAN relaxation (3 atoms, 7×7×7 k-mesh, 4 steps): 9 s on 4 vCPUs (Intel Xeon).", "r²SCAN single point with band energies, 3 runs (3 atoms, 7×7×7 k-mesh): from 3 s (bands at 11 k-points) to 5 s (bands at 73 k-points) on 4 vCPUs (Intel Xeon), summing to 11 s.", "r²SCAN+SOC single point with band energies (3 atoms, 6×6×6 k-mesh, bands at 10 k-points): 13 s on 4 vCPUs (Intel Xeon).", "Together these used 3.1 vCPU-minutes."]}}